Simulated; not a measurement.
{"formula": "Zr2TiPd9", "space_group": "P4/mmm", "property": "magnetic ground state among collinear orders", "method": {"name": "r²SCAN", "program": "dft", "known_error": "On metals with no moment on V to Ni or in an f shell in our tests, it told rightly whether a magnet has a net moment or is an antiferromagnet in 4 of 7, gave moments to 7 of 18 that have no magnetic order, and made weak magnets' moments several times too large. Its competing phases and elements may have used any of our builds. Put on one zero, their energies agreed within 0.13 meV per atom in nine of ten, but about one magnetic run in fifty ended in another state."}, "notes": ["The moments are spins alone, and a site's is that within a sphere whose radius is about 0.4 of its atom's shortest bond.", "The polarisation is averaged over about 0.1 eV."], "caution": "Some of these results are doubtful; see the notes after them.", "structure": {"cell": {"a": 3.967, "c": 11.882}, "sites": [["Zr", "2g", 0, 0, 0.3296], ["Ti", "1a", 0, 0, 0], ["Pd", "1c", 0.5, 0.5, 0], ["Pd", "2e", 0, 0.5, 0.5], ["Pd", "2h", 0.5, 0.5, 0.3311], ["Pd", "4i", 0, 0.5, 0.1616]], "relaxed_in": "r²SCAN", "starting_structure": "a calculated one from the Alexandria database"}, "values": {"magnetic_order": "ferromagnetic", "kind_of_order_is_decided_in_this_method": false, "net_moment_μB_per_formula_unit": 0.33, "magnetisation_T": 0.021, "site_moments_μB": {"Ti": 0.36}, "spin_polarisation_at_fermi_level_percent": 71, "list_of_orders": [{"order": "spins opposed in none of the Ti–Ti pairs at 3.97 Å and all at 11.88 Å", "energy_meV_per_magnetic_atom": -0.7}, {"order": "parallel spins", "energy_meV_per_magnetic_atom": 0}, {"order": "spins opposed in all of the Ti–Ti pairs at 3.97 Å and none at 11.88 Å", "energy_meV_per_magnetic_atom": 1.1}, {"order": "spins opposed in all of the Ti–Ti pairs at 3.97 Å and all at 11.88 Å", "energy_meV_per_magnetic_atom": 1.3}]}, "ground_state": {"method": "r²SCAN", "program": "dft", "energy_above_hull_meV_per_atom": 19}, "notes_on_the_results": {"notes": ["By their coarse meshes of k-points, the list's energies can be several meV off.", "The magnetic order is undecided, since the lowest states are too close to rank with confidence. One of them has opposed spins and no net moment, and the values are for another. DFT often gives a metal weak moments that the real one lacks, so this one's may not be real.", "This is the lowest state found from seven collinear starts. The list's distances and energies, per Ti, are from rougher runs with fewer k-points, on the structure relaxed from parallel spins. With the full k-points, and relaxed only where that promised a gain, the best other state lies 0.9 meV per Ti higher. The list leaves out the state without moments, which lies at +12.2."]}}